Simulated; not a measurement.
{"formula": "K2NpSnCl8", "space_group": "P2/m", "property": "relaxed structure and formation energy", "method": {"name": "r²SCAN+U (U = 1 eV on Np)", "program": "dft", "known_error": "On 18 oxides and halides of Np and Pu in our tests, each left out of the fit of its elements' energies, it missed measured formation enthalpies by 0.04 eV per atom on average, but, partly against estimated enthalpies, it put some halides 0.05 to 0.27 too low."}, "notes": ["A learned potential took the relaxation's first steps, and DFT finished it. No distortion of lower symmetry was looked for, except any that an order of spins or orbitals brings, so the crystal may be unstable against one.", "The values with spin–orbit coupling rest on a further run, with no atom moved and the spins started along c. All the others leave it out.", "The hull is built from a list of measured and predicted phases of these elements, in the same method. Most of those were relaxed by a learned potential and then loosely by DFT, which in a few left the potential's cell as it was.", "The energies of the metals with a U, and of O₂, F₂ and Cl₂, each have a shift that is fitted to measured formation enthalpies.", "In our tests on halides, partly against estimated enthalpies, the method favoured trivalent Np too much, by up to 0.25 eV per atom, which bears on the energy above the hull.", "A label such as Cl1 counts that element's sites, in the structure's order.", "The formation energy is relative to bcc K, Np's fitted energy, grey Sn and Cl₂'s fitted energy.", "Our list of phases has no other structure of this formula, so none was compared.", "The moments on neptunium are the spins alone, without the orbital moment, which opposes the spin and is usually as large or larger. The real moments on neptunium, and their order, may be quite different, or they may vanish.", "Neptunium has no stable isotope, so this crystal is radioactive.", "The formation energy isn't corrected for spin–orbit coupling.", "In our tests on NpO₂ and PuO₂, the gap in r²SCAN+U was 0.9 to 1.4 eV too narrow (against the measured gaps in McCleskey et al., J. Appl. Phys. 113, 013515, 2013).", "r²SCAN+U can choose the wrong magnetic order, or give one to a crystal that really has none."], "caution": "Some of these results are doubtful; see the notes after them.", "structure": {"cell": {"a": 6.614, "b": 8.742, "c": 7.006, "beta": 92.16}, "sites": [["K", "2i", 0, 0.2537, 0], ["Np", "1g", 0.5, 0, 0.5], ["Sn", "1h", 0.5, 0.5, 0.5], ["Cl", "2m", 0.2772, 0, 0.1862], ["Cl", "2n", 0.2572, 0.5, 0.1839], ["Cl", "4o", 0.2797, 0.2242, 0.6346]], "relaxed_in": "r²SCAN+U (U = 1 eV on Np)", "before_relaxation": {"source": "a calculated one from the Alexandria database", "space_group": "P2/m", "cell": {"a": 6.804, "b": 8.802, "c": 7.109, "beta": 92.72}, "sites": [["K", "2i", 0, 0.2545, 0], ["Np", "1g", 0.5, 0, 0.5], ["Sn", "1h", 0.5, 0.5, 0.5], ["Cl", "2m", 0.2667, 0, 0.1995], ["Cl", "2n", 0.2475, 0.5, 0.1943], ["Cl", "4o", 0.2951, 0.2236, 0.6425]]}}, "values": {"formation_energy_eV_per_atom": -1.883, "energy_above_hull_meV_per_atom": 105, "band_gap_eV": 1.08, "gap_is_direct": false, "least_direct_gap_eV": 1.12, "density_g_per_cm3": 2.94, "volume_Å3_per_atom": 33.73, "magnetic_order": "ferromagnetic", "kind_of_order_is_decided_in_this_method": false, "net_moment_μB_per_formula_unit": 3.0, "band_gap_with_spin_orbit_eV": 1.07, "dimensions_of_bonding": 3, "is_polar": false, "nearest_neighbours_Å": {"Np–Cl": 2.6, "Sn–Cl": 2.69, "K–Cl": 3.0}, "neighbours": {"K": "6 Cl (2 at 3.00, 2 at 3.13 and 2 at 3.22 Å) [KCl₆ octahedron, angles 86 to 94°]", "Np": "6 Cl (2 at 2.60 and 4 at 2.64 Å) [NpCl₆ octahedron, angles 84 to 96°]", "Sn": "6 Cl (2 at 2.69 and 4 at 2.99 Å)", "Cl1": "1 Np at 2.60 Å and 2 K at 3.13 Å", "Cl2": "1 Sn at 2.69 Å and 2 K at 3.00 Å", "Cl3": "1 Np at 2.64 Å, 1 Sn at 2.99 Å and 1 K at 3.22 Å"}, "lowest_mixture_of_other_formulas": [{"formula": "K2SnCl6", "space_group": "P2_1/c", "share_of_atoms": 0.375, "formation_energy_eV_per_atom": -1.709, "structure_is_from": "the Materials Project"}, {"formula": "K2NpCl5", "space_group": "Pnma", "share_of_atoms": 0.25, "formation_energy_eV_per_atom": -2.386, "structure_is_by_analogy": true}, {"formula": "NpCl3", "space_group": "P6_3/m", "share_of_atoms": 0.208, "formation_energy_eV_per_atom": -2.461, "structure_is_from": "the Materials Project"}, {"formula": "KSn2Cl5", "space_group": "I4/mcm", "share_of_atoms": 0.167, "formation_energy_eV_per_atom": -1.429, "structure_is_from": "the Materials Project"}], "energy_above_that_mixture_meV_per_atom": 105}, "notes_on_the_results": {"notes": ["The lowest orders that were compared lie within 1 meV per magnetic atom of each other, so in this method the crystal would order only below about 10 K, if at all, unless other pairs of spins couple more strongly.", "Through its 6 Cl, Np shares edges with 2 Sn. Through its 6 Cl, Sn shares edges with 2 Np. That count leaves out K.", "The magnetic order is undecided, since the lowest states are too close to rank with confidence.", "Occupations of the f shells' natural orbitals, out of 1 for each spin, with U = 1 eV on Np: Np, majority 1.00 × 3, 0.15 × 2, 0.14, 0.00 and minority 0.10 × 2, 0.09, 0.03 × 3, 0.00. These 5f orbitals are found without spin–orbit coupling, which would mix them, so the real states are combinations of them.", "The electrons with a U may settle in several states, and this is the lowest that a search found in this cell.", "The band gap is indirect, from the zone-boundary point k = (0.5, 0.5, 0) to the zone-boundary point k = (0, 0, 0.5). Both edges of the gap belong to the majority spin. The least direct gap within one spin lies at the zone-boundary point k = (0, 0.5, 0.5). Here k is in the reciprocal axes of the conventional cell."]}, "run_times": {"relaxation_and_ground_state": ["The learned potential PET-OMat, first guess at the structure, which DFT may not use (12 atoms): 8 s on 4 vCPUs (Intel Xeon).", "r²SCAN+U single point, 9 runs (12 atoms): from 28 s (16 k-points, spin-polarised, light settings) to 69 s (32 k-points, spin-polarised, light settings) on 4 vCPUs (Intel Xeon), summing to 8.2 min.", "r²SCAN+U single point, 9 runs (spin-polarised): from 22 s (24 atoms, 12 k-points, light settings) to 60 s (24 atoms, 16 k-points, light settings) on 16 vCPUs (Intel Xeon), summing to 5.4 min.", "r²SCAN+U search for the lowest filling of the orbitals, 2 runs (12 atoms, 8 k-points, spin-polarised, light settings): 39 to 58 s each on 4 vCPUs (Intel Xeon).", "r²SCAN+U relaxation (12 atoms, 24 k-points, spin-polarised, 10 steps): 2.9 min on 16 vCPUs (Intel Xeon).", "r²SCAN+U single point with band energies, 2 runs (12 atoms, 96 k-points, spin-polarised): 68 s (bands at 42 k-points) and 71 s (bands at 69 k-points) on 16 vCPUs (Intel Xeon).", "r²SCAN+U single point with band energies (12 atoms, 16 k-points, bands at 14 k-points, spin-polarised): 96 s on 4 vCPUs (Intel Xeon).", "r²SCAN+U+SOC single point with band energies (12 atoms, 16 k-points, bands at 14 k-points): 93 s on 16 vCPUs (Intel Xeon).", "Together these used 4.0 vCPU-hours."]}}